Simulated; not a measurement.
{"material": "amorphous Ta₂O₅", "defect": "Ni in place of Ta", "method": "These results are calculated by density functional theory, in the hybrid HSE06 unless a key names another functional. The film is modelled by 6 periodic cells, with no surface, which were chosen from 8 for a low energy and a wide gap. First the learned potential PET-MAD-S 1.6 quenched them from the melt at about 70 K/ps, with springs to keep hot anions from pairing. r²SCAN then aged each by keeping whichever of over 100 local disturbances lowered it, and r²SCAN+rVV10 relaxed it to zero stress. Plain r²SCAN then relaxed its atoms once more. Each site is a random Ta atom of a cell. The film only relaxes about the defect, and isn't melted or annealed with it, so an impurity that was there during growth may be bonded otherwise. Our plane-wave PAW DFT code relaxed each charge at fixed volume and spin, first in r²SCAN (500 eV) from distorted starts and from the neighbouring charges' structures, and then in HSE06 (450 eV) from the best of those, at Γ. Spin–orbit coupling and zero-point motion are left out. Charged cells have Kumagai and Oba's correction, and vertical levels that of Gake et al., both in our own code, with the film's dielectric constants from perturbation theory in r²SCAN, at Γ in one to three of its cells.", "known_error": "In our tests, mostly on vacancies, H and main-group guests in oxides and nitrides, a site's thermodynamic level in HSE06 moved by 0.05 eV in VASP at the same structures (root mean square), by 0.2 in a cell four times as large, and by 0.2 with 60% more starts, which moved a mean of six sites by 0.1. Most hardly moved, and a few by 1 eV or more. Those starts moved HSE06's vertical levels by 0.4 eV, and formation energies in both HSE06 and r²SCAN by 0.2, apart from two sites in Si₃N₄. Where we compared them, HSE06's gaps of such cells lay from about 1.5 eV under measured ones (SiO₂ and AlN) to about 1 over (Nb₂O₅), so whether a level near an edge is in a real film's gap isn't settled.", "check_against_measurements": "In HSE06, eleven vertical levels in amorphous oxides were 0.9 eV from measured absorption, photoemission and detrapping energies (root mean square), which misses our bar of 0.6, though an absorption also has the attraction that these leave out. The error in a change was 1.2 eV, against 2.1 for predicting none. HSE06's thermodynamic levels in two silicate glasses failed against redox potentials in melts: under 80% of pairs were in order, and changes were worse than predicting none. A melt compensates each charge and these cells don't, and the errors follow the defect's charge, by about 1 eV for each unit.", "definitions": "A level is the Fermi level at which two relaxed charges are equal in energy, whatever barrier lies between them. A vertical level keeps the atoms of its first charge, and has no attraction between electron and hole. Each method's edges are its own highest filled and lowest empty levels of the same cell with nothing added. They can be tail states, and they and the film's own traps can lie on the miscoordinated atoms that a fast quench leaves. U is the level at which a charge gains an electron less that at which it loses one. It is given only at sites where every carrier is on or beside the defect, and the spin on the Ni changes in both steps with no bond between anions made or broken, so its mean needn't be the difference of the mean levels. A carrier counts as spread if under about half of it lies in a sphere of 15 atoms' volume. So small a cell can't hold a shallow, hydrogen-like state. A state with no unpaired electron is spin-restricted. Each method has its own state of each charge, which is the lowest that it found, except that one with a spread carrier has to be 0.7 eV lower to count, and one with a carrier trapped elsewhere 0.5 eV. Charges that weren't tried can be lower, as the film itself can trap further carriers. A bond is any contact within 0.45 Å of the covalent radii's sum that no third atom bridges at over 80°. Formation energies have the Fermi level at the method's own valence edge, and exchange atoms with fcc Ni and bcc Ta. They leave out what the glass itself gained, where undoing the defect shows a gain. If the Ni held all the change, its formal valence would be the charge plus 5. An atom's spin or share is that in its Voronoi cell.", "charges_tried": ["0", "−1", "−2", "−3", "−4"], "site": "2 of 6", "place_angstrom": [7.82, 4.61, 3.48], "bonds_of_the_Ta_that_was_there_in_r2scan": "O at 1.81, O at 1.83, O at 1.96, O at 2.04, O at 2.07, O at 2.75 Å", "the_host_cells_atoms_by_number_of_bonds_in_r2scan": {"O": {"2": 39, "3": 36}, "Ta": {"5": 3, "6": 19, "7": 7, "8": 1}}, "structure_before_relaxing_made_from_the_r2scan_host": {"lattice_angstrom": [[10.972, 0.326, 0.178], [0.326, 10.692, 0.306], [0.178, 0.302, 11.403]], "positions_angstrom": {"O1": [9.12, 1.11, 5.41], "O2": [6.64, 9.66, 9.04], "O3": [6.94, 6.23, 7.43], "O4": [2.41, 11.3, 6.2], "O5": [-0.69, 6.85, 5.86], "O6": [0.71, 10.57, 8.87], "O7": [4.7, 2.61, 10.35], "O8": [5.0, 7.22, 8.99], "O9": [5.05, 10.96, 4.93], "O10": [4.13, 5.21, 5.41], "O11": [1.78, 2.2, 9.85], "O12": [7.24, 2.14, 0.61], "O13": [6.12, 8.64, 3.87], "O14": [2.3, 6.56, 7.61], "O15": [3.1, 6.68, 10.69], "O16": [1.21, -0.17, 0.06], "O17": [9.2, 5.9, 4.28], "O18": [11.85, 8.94, 10.78], "O19": [10.72, 2.73, 11.84], "O20": [6.11, 3.66, 3.48], "O21": [3.36, 7.73, 4.37], "O22": [10.75, 1.38, 3.61], "O23": [0.74, 7.41, 3.54], "O24": [1.09, 4.45, 0.43], "O25": [10.9, 8.22, 8.24], "O26": [6.83, 5.93, 4.72], "O27": [7.34, 10.65, 6.46], "O28": [9.76, 2.86, 9.66], "O29": [2.49, 4.42, 9.53], "O30": [5.36, 8.13, 11.57], "O31": [5.08, 6.54, 2.51], "O32": [4.83, 9.87, 7.11], "O33": [9.37, 0.71, 1.64], "O34": [8.5, 4.32, 6.14], "O35": [7.92, 8.31, 6.05], "O36": [9.06, 9.84, 4.25], "O37": [0.17, 4.16, 8.31], "O38": [1.68, 2.04, 1.8], "O39": [10.62, 2.53, 6.91], "O40": [9.73, 5.13, 11.0], "O41": [7.64, 4.14, 8.94], "O42": [5.32, 7.67, 6.09], "O43": [-1.21, 10.54, 10.7], "O44": [2.3, 7.06, 1.43], "O45": [9.37, 5.84, 7.84], "O46": [1.03, 5.11, 5.94], "O47": [9.27, 8.24, 10.52], "O48": [0.05, 4.51, 2.79], "O49": [8.17, 2.11, 7.61], "O50": [3.13, 0.96, 8.37], "O51": [4.05, 9.06, 2.14], "O52": [7.53, 6.54, 10.31], "O53": [1.52, 9.93, 2.88], "O54": [2.13, 5.14, 3.78], "O55": [3.35, 3.11, 3.4], "O56": [2.87, 3.1, 7.06], "O57": [10.34, 6.9, 1.13], "O58": [4.72, 1.64, 1.7], "O59": [1.23, 2.74, 4.7], "O60": [5.44, 5.37, 10.97], "O61": [3.26, 9.29, 9.56], "O62": [6.61, 10.23, 1.36], "O63": [3.38, 4.55, 1.39], "O64": [5.05, 10.72, 10.9], "O65": [4.38, 2.5, 5.35], "O66": [4.72, 4.62, 8.47], "O67": [7.19, 1.25, 9.94], "O68": [7.52, 7.62, 1.45], "O69": [7.94, 5.13, 1.75], "O70": [11.21, 10.17, 6.13], "O71": [0.66, 6.06, 9.71], "O72": [6.82, 1.14, 3.43], "O73": [8.72, 3.01, 3.49], "O74": [9.09, 10.19, 8.16], "O75": [5.35, 1.66, 7.69], "Ta76": [2.46, 8.34, 2.86], "Ta77": [4.45, 6.31, 12.17], "Ta78": [5.12, 9.08, 9.89], "Ta79": [0.24, 5.82, 4.24], "Ta80": [0.33, 6.09, 7.58], "Ta81": [2.77, 3.79, 5.21], "Ta82": [5.98, 8.61, 1.94], "Ta83": [0.95, 6.64, -0.04], "Ta84": [8.39, 6.34, 6.15], "Ta85": [1.78, 3.88, 2.24], "Ta86": [0.42, 0.71, 1.55], "Ta87": [5.6, 1.16, 0.05], "Ta88": [11.29, 4.23, 10.46], "Ta89": [8.83, 1.56, -0.27], "Ta90": [9.37, 9.85, 6.15], "Ta91": [8.78, 6.74, 11.74], "Ta92": [8.68, 1.03, 3.46], "Ta93": [0.26, 1.14, 5.36], "Ta94": [10.26, 9.46, 9.58], "Ta95": [5.11, 2.06, 3.51], "Ta96": [3.45, 2.87, 8.94], "Ta97": [7.32, 11.47, 8.37], "Ta98": [3.45, 6.04, 8.92], "Ta99": [6.5, 5.53, 9.11], "Ta100": [6.09, 9.38, 5.7], "Ta101": [3.84, 0.93, 6.44], "Ta102": [4.97, 6.63, 4.59], "Ta103": [2.15, 10.82, 9.91], "Ta104": [9.28, 3.69, 7.79], "Ni105": [7.82, 4.61, 3.48]}}, "gap_in_hse06_ev": 4.84, "gap_in_r2scan_ev": 3.73, "levels": [{"charges": "0/−1", "above_valence_edge_in_hse06_ev": 1.33, "below_conduction_edge_in_hse06_ev": 3.52, "above_valence_edge_in_r2scan_ev": 0.76, "notes_on_hse06": ["Here the spin changes on the atoms beside the Ni, and hardly on the Ni itself."]}, {"charges": "−1/−2", "above_valence_edge_in_hse06_ev": 2.0, "below_conduction_edge_in_hse06_ev": 2.85, "above_valence_edge_in_r2scan_ev": 0.82, "notes_on_hse06": ["Here the spin changes on the atoms beside the Ni, and hardly on the Ni itself."]}, {"charges": "−2/−3", "above_valence_edge_in_hse06_ev": 1.9, "below_conduction_edge_in_hse06_ev": 2.94, "above_valence_edge_in_r2scan_ev": 1.54, "notes_on_hse06": ["Here the spin changes on the atoms beside the Ni, and hardly on the Ni itself."]}, {"charges": "−3/−4", "above_valence_edge_in_hse06_ev": 4.65, "below_conduction_edge_in_hse06_ev": 0.19, "above_valence_edge_in_r2scan_ev": 3.83, "notes_on_hse06": ["Here a carrier lies mainly on the film's atoms beyond the defect's first neighbours at charge −4, in a trap that the film has anyway or that the defect made."]}, {"charges": "−1/−3", "above_valence_edge_in_hse06_ev": 1.95, "below_conduction_edge_in_hse06_ev": 2.9, "above_valence_edge_in_r2scan_ev": 1.18}], "vertical_levels": [{"from_charge": "0", "to_charge": "−1", "above_valence_edge_in_hse06_ev": 3.06, "below_conduction_edge_in_hse06_ev": 1.78}, {"from_charge": "−1", "to_charge": "0", "above_valence_edge_in_hse06_ev": 0.26, "below_conduction_edge_in_hse06_ev": 4.58}, {"from_charge": "−2", "to_charge": "−1", "above_valence_edge_in_hse06_ev": 0.37, "below_conduction_edge_in_hse06_ev": 4.48}, {"from_charge": "−2", "to_charge": "−3", "above_valence_edge_in_hse06_ev": 3.43, "below_conduction_edge_in_hse06_ev": 1.41}, {"from_charge": "−3", "to_charge": "−2", "above_valence_edge_in_hse06_ev": 0.9, "below_conduction_edge_in_hse06_ev": 3.95}], "states_in_hse06": [{"charge": "0", "unpaired_electrons": 3, "carriers": "on or beside the defect", "lowest_of_the_charges_tried_at_fermi_levels": "below 1.33 eV", "formation_energy_in_r2scan_ev": 10.54, "bonds_of_the_added_Ni": "O at 1.87, O at 1.99, O at 2.01, O at 2.02, O at 2.10 Å", "new_bonds_between_anions": ["O68–O69 at 1.46 Å"], "atoms_with_most_spin": [{"atom": "Ni105", "spin": 1.85}, {"atom": "O73", "spin": 0.86, "from_the_added_atom_angstrom": 1.9, "bonds": "Ni at 1.87, Ta at 2.06 Å"}], "other_minima": [{"uncorrected_energy_over_this_in_hse06_ev": 0.36, "unpaired_electrons": 3}, {"uncorrected_energy_over_this_in_hse06_ev": 0.77, "unpaired_electrons": 3}, {"uncorrected_energy_over_this_in_hse06_ev": 0.81, "unpaired_electrons": 1}, {"uncorrected_energy_over_this_in_hse06_ev": 0.87, "unpaired_electrons": 1}, {"uncorrected_energy_over_this_in_hse06_ev": 1.0, "unpaired_electrons": 5}, {"uncorrected_energy_over_this_in_hse06_ev": 1.11, "unpaired_electrons": 5}, {"uncorrected_energy_over_this_in_hse06_ev": 1.13, "unpaired_electrons": 3}, {"uncorrected_energy_over_this_in_hse06_ev": 1.15, "unpaired_electrons": 1}], "unpaired_electrons_tried_in_either_method": [1, 3, 5], "starts": {"HSE06": 10, "r²SCAN": 23}, "largest_force_ev_per_angstrom": 0.037, "relaxed_positions_of_atoms_that_moved_over_0.15_angstrom": {"O9": [4.91, 10.69, 5.11], "O20": [6.0, 3.94, 3.19], "O22": [10.64, 1.53, 3.61], "O32": [4.86, 9.86, 7.38], "O36": [8.93, 9.95, 4.19], "O42": [5.17, 7.63, 6.14], "O65": [4.37, 2.39, 5.24], "O68": [7.56, 7.38, 1.66], "O69": [7.59, 5.93, 1.73], "O72": [6.76, 1.34, 3.6], "O73": [8.56, 3.16, 3.11], "Ta82": [5.79, 8.62, 2.04], "Ta90": [9.23, 9.92, 6.09], "Ta91": [8.89, 6.71, 11.55], "Ta95": [5.15, 2.39, 3.37], "Ta100": [5.98, 9.32, 5.84], "Ni105": [7.78, 4.82, 3.5]}}, {"charge": "−1", "unpaired_electrons": 2, "carriers": "on or beside the defect", "lowest_of_the_charges_tried_at_fermi_levels": "above 1.33 eV and below 1.95 eV", "formation_energy_in_r2scan_ev": 11.29, "correction_included_in_hse06_ev": 0.22, "bonds_of_the_added_Ni": "O at 1.92, O at 2.01, O at 2.02, O at 2.02, O at 2.09 Å", "new_bonds_between_anions": ["O68–O69 at 1.46 Å"], "atoms_with_most_spin": [{"atom": "Ni105", "spin": 1.77}], "other_minima": [{"uncorrected_energy_over_this_in_hse06_ev": 0.57, "unpaired_electrons": 2}, {"uncorrected_energy_over_this_in_hse06_ev": 0.65, "unpaired_electrons": 4}, {"uncorrected_energy_over_this_in_hse06_ev": 1.58, "unpaired_electrons": 0}], "unpaired_electrons_tried_in_either_method": [0, 2, 4], "starts": {"HSE06": 4, "r²SCAN": 28}, "largest_force_ev_per_angstrom": 0.041, "relaxed_positions_of_atoms_that_moved_over_0.15_angstrom": {"O1": [9.0, 1.26, 5.34], "O9": [4.84, 10.63, 5.14], "O20": [5.97, 3.91, 3.19], "O32": [4.86, 9.83, 7.42], "O36": [8.96, 9.97, 4.17], "O42": [5.15, 7.6, 6.15], "O65": [4.36, 2.35, 5.23], "O68": [7.56, 7.4, 1.64], "O69": [7.6, 5.94, 1.7], "O70": [11.05, 10.23, 6.11], "O72": [6.69, 1.25, 3.62], "O73": [8.6, 3.15, 3.13], "Ta82": [5.8, 8.61, 2.04], "Ta90": [9.19, 9.95, 5.96], "Ta91": [8.9, 6.72, 11.53], "Ta92": [8.59, 1.39, 3.41], "Ta95": [5.15, 2.35, 3.36], "Ta100": [5.97, 9.29, 5.86], "Ni105": [7.75, 4.84, 3.47]}}, {"charge": "−2", "unpaired_electrons": 3, "carriers": "on or beside the defect", "formation_energy_in_r2scan_ev": 12.12, "correction_included_in_hse06_ev": 0.51, "bonds_of_the_added_Ni": "O at 1.82, O at 1.89, O at 2.01, O at 2.03, O at 2.05 Å", "atoms_with_most_spin": [{"atom": "Ni105", "spin": 1.91}, {"atom": "O69", "spin": 0.74, "from_the_added_atom_angstrom": 1.8, "bonds": "Ni at 1.82, Ta at 1.98 Å"}], "other_minima": [{"uncorrected_energy_over_this_in_hse06_ev": 0.24, "unpaired_electrons": 1}, {"uncorrected_energy_over_this_in_hse06_ev": 2.48, "unpaired_electrons": 1, "carriers": "some trapped elsewhere in the film"}, {"uncorrected_energy_over_this_in_hse06_ev": 2.48, "unpaired_electrons": 3, "carriers": "some trapped elsewhere in the film"}], "unpaired_electrons_tried_in_either_method": [1, 3], "starts": {"HSE06": 4, "r²SCAN": 15}, "largest_force_ev_per_angstrom": 0.017, "relaxed_positions_of_atoms_that_moved_over_0.15_angstrom": {"O9": [4.86, 10.62, 5.11], "O20": [5.99, 3.83, 3.25], "O32": [4.86, 9.78, 7.38], "O42": [5.2, 7.57, 6.1], "O65": [4.34, 2.32, 5.23], "O69": [7.91, 5.31, 1.71], "O72": [6.69, 1.17, 3.58], "O73": [8.61, 3.06, 3.32], "Ta90": [9.25, 9.85, 6.01], "Ta92": [8.59, 1.29, 3.47], "Ta95": [5.15, 2.28, 3.37], "Ta100": [6.0, 9.26, 5.81], "Ni105": [7.79, 4.75, 3.44]}}, {"charge": "−3", "unpaired_electrons": 2, "carriers": "on or beside the defect", "lowest_of_the_charges_tried_at_fermi_levels": "above 1.95 eV and below 4.65 eV", "formation_energy_in_r2scan_ev": 13.66, "correction_included_in_hse06_ev": 0.9, "bonds_of_the_added_Ni": "O at 1.90, O at 1.92, O at 2.03, O at 2.06, O at 2.06 Å", "atoms_with_most_spin": [{"atom": "Ni105", "spin": 1.77}], "unpaired_electrons_tried_in_either_method": [0, 2], "starts": {"HSE06": 1, "r²SCAN": 11}, "largest_force_ev_per_angstrom": 0.029, "relaxed_positions_of_atoms_that_moved_over_0.15_angstrom": {"O9": [4.87, 10.65, 5.09], "O20": [5.98, 3.82, 3.29], "O32": [4.86, 9.8, 7.35], "O58": [4.73, 1.77, 1.58], "O65": [4.34, 2.34, 5.24], "O68": [7.53, 7.77, 1.4], "O72": [6.69, 1.16, 3.57], "O73": [8.63, 3.03, 3.31], "Ta90": [9.26, 9.86, 6.02], "Ta92": [8.6, 1.27, 3.46], "Ta95": [5.14, 2.27, 3.38], "Ta100": [6.0, 9.27, 5.79]}}, {"charge": "−4", "unpaired_electrons": 1, "carriers": "some trapped elsewhere in the film", "lowest_of_the_charges_tried_at_fermi_levels": "above 4.65 eV", "formation_energy_in_r2scan_ev": 17.49, "correction_included_in_hse06_ev": 1.31, "bonds_of_the_added_Ni": "O at 1.91, O at 1.92, O at 2.03, O at 2.05, O at 2.08 Å", "atoms_with_most_spin": [{"atom": "Ni105", "spin": 1.77}, {"atom": "Ta98", "spin": -0.61, "from_the_added_atom_angstrom": 7.0, "bonds": "O at 1.83, O at 1.97, O at 2.02, O at 2.02, O at 2.04 Å"}], "other_minima": [{"uncorrected_energy_over_this_in_hse06_ev": 0.0, "unpaired_electrons": 3}, {"uncorrected_energy_over_this_in_hse06_ev": 0.32, "unpaired_electrons": 1}], "unpaired_electrons_tried_in_either_method": [1, 3], "starts": {"HSE06": 4, "r²SCAN": 12}, "largest_force_ev_per_angstrom": 0.019, "relaxed_positions_of_atoms_that_moved_over_0.15_angstrom": {"O9": [4.94, 10.78, 5.05], "O20": [5.99, 3.7, 3.35], "O32": [4.84, 9.82, 7.27], "O73": [8.65, 3.01, 3.33], "Ta91": [8.74, 6.61, 11.82], "Ta92": [8.63, 1.25, 3.48]}}]}